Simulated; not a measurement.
{"guest": "C", "face": "Ru(10-15)", "about": "C on the face and between the atoms under it. That bears on whether it gathers at the face of a growing film of Ru, or is buried in it. The face was cut from the crystal with a = 2.71, c = 4.28 Å. It has narrow (0001) terraces, between steps of both close-packed sorts.", "coverage": "1 C atom in the cell, or 1.0 on each nm²", "method": "Plane-wave PAW DFT in VASP 6.6.1, with its usual datasets at 450 eV. rev-vdW-DF2 made the structures, from the proposals of the learned potential PET-MAD. RPBE, BEEF-vdW and r²SCAN+rVV10 are single points on those, with all lengths scaled to each one's own lattice. The face is an ideal one, in a small cell with no other defect, and energies are electronic unless they say otherwise. The slab is Ru78, 9.6 Å thick with its lowest 21 atoms held, in a cell of 1.01 nm² by 23.3 Å. Its k-mesh is 2×3 shifted for structures and 3×4 shifted for energies, which are extrapolated from a Gaussian smearing of 0.2 eV, and have a dipole correction. The slab's runs have no spin, and each state was tested for a magnet from one start in rev-vdW-DF2. Against rev-vdW-DF2's, lengths are +0.9% in RPBE, +0.8% in BEEF-vdW, -0.3% in r²SCAN+rVV10. A depth is measured from the surface that a ball of radius 4 Å traces as it rolls over the film's nuclei. An atom is on the face where that is negative, shallow down to 2.15 Å, and deep from there to 4.3 Å.", "search": "PET-MAD relaxed 224 starts of the atom, on the face and under it, and found 48 minima that leave the other atoms on their sites. DFT relaxed the lowest few of each zone, and also started in up to three shallow holes where PET-MAD has no minimum. A zone's state is the lowest that ended there. Any structure in which whole planes of the film had slid was set aside, even if lower, since these values are for the unfaulted film. PET-MAD then tried 96 bands between near minima, and 48 pushes of the atom. A top is the highest saddle that DFT converged on the lowest route that was found between two states, and was followed down on both sides. A route may begin at any site on the face whose depth is less than −0.8 Å, since moves along the face are taken to be easier. A lower state or route may exist, and a hop this near the face needn't have the bulk's barrier. Last, as a test, each buried state with a film atom over 0.6 Å off its clean site was shaken at random, by about 0.08 Å an atom, and relaxed again. One such shake can miss an unstable state.", "known_errors": ["Our check against measurements, mostly quoted ones, had only lone atoms in pure metals, with no halogen and only two on a lattice site. It added the interstitials' zero-point energies. For the deepest H's energy against the enthalpy of solution in the bulk, in 14 cases (H), rev-vdW-DF2 was off by a mean 0.11 eV (24% of their mean size), and by 21% in the changes between them, which met our mark. The first figure is 42% in RPBE, 52% in BEEF-vdW and 23% in r²SCAN+rVV10. For the face's state against the deepest, beside the enthalpy of segregation, in 15 cases (C, S, Si and H), rev-vdW-DF2 was off by a mean 0.29 eV (23% of their mean size), and by 56% in the changes between them, which missed our mark. The first figure is 25% in RPBE, 25% in BEEF-vdW and 30% in r²SCAN+rVV10. Those on a lattice site were off by 0.70 eV (50%) and 0.75 eV (79%), against measurements that we had marked beforehand as weak.", "For the barriers against measured ones, most of which are of diffusion in the bulk and were set beside the inner hop's, in 15 cases (C, H, N and O), rev-vdW-DF2 was off by a mean 0.24 eV (18% of their mean size), and by 34% in the changes between them, which missed our mark. The first figure is 17% in RPBE, 19% in BEEF-vdW and 19% in r²SCAN+rVV10.", "In random samples, the differences between a case's states and tops moved by a mean 0.01 eV (1% of their mean size) and at most 0.10 eV, in 174 cases, with two more k-points each way in rev-vdW-DF2. Lone atoms' formation energies then moved by a mean 0.01 eV (1% of their mean size) and at most 0.14 eV, in 171 cases. The Bader charges' grid wasn't tested.", "Our DFT code, a second code with its own datasets, differed on the energies between states and tops by a mean 0.02 eV (1% of their mean size) and at most 0.14 eV, in 122 cases, and in r²SCAN+rVV10 by a mean 0.02 eV (1% of their mean size) and at most 0.15 eV, in 122 cases. It didn't repeat the formation energies.", "On lattice sites, a larger slab moved those differences in rev-vdW-DF2 by a mean 0.11 eV (13% of their mean size) and at most 0.53 eV, in 18 cases, and the formation energies by a mean 0.09 eV (5% of their mean size) and at most 0.59 eV, in 20 cases.", "Between the atoms, a larger slab moved those differences in rev-vdW-DF2 by a mean 0.08 eV (4% of their mean size) and at most 0.37 eV, in 9 cases, and the formation energies by a mean 0.05 eV (4% of their mean size) and at most 0.20 eV, in 9 cases.", "With three times the starts, on the same potential, 1 of 119 states and 1 of 15 tops were new or over 0.05 eV lower."], "states": {"on the face": {"formation_energy_eV": {"from": "CH4 less 2 H2, in the gas", "rev-vdW-DF2": 1.02, "RPBE": 1.38, "BEEF-vdW": 1.2, "r²SCAN+rVV10": 1.14, "range": "0.36 eV, 30% of their mean size", "signs": "agree"}, "in_rev-vdW-DF2": {"depth_Å": -0.89, "height_over_the_clean_face's_outermost_atoms_Å": -0.2, "nearest_neighbours_Å": {"Ru": [2.01, 2.01, 2.04, 2.04]}, "bader_charge_e": -0.69, "largest_move_of_a_film_atom_Å": 0.1, "strain_energy_of_the_film_without_its_guests_on_the_structures_mesh_eV": 0.17, "wavenumbers_cm-1": "342 470 499", "it_and_its_neighbours_Å": "C 0.00 0.00 -0.20; Ru 1.59 -1.23 -0.07; Ru 1.29 1.54 -0.07; Ru -0.73 -1.46 -1.42; Ru -1.03 1.27 -1.41"}}, "shallow": {"formation_energy_eV": {"from": "CH4 less 2 H2, in the gas", "rev-vdW-DF2": 1.86, "RPBE": 2.15, "BEEF-vdW": 1.91, "r²SCAN+rVV10": 2.02, "range": "0.29 eV, 15% of their mean size", "signs": "agree"}, "energy_over_that_on_the_face_eV": {"rev-vdW-DF2": 0.84, "RPBE": 0.77, "BEEF-vdW": 0.72, "r²SCAN+rVV10": 0.88, "range": "0.16 eV, 20% of their mean size", "signs": "agree"}, "in_rev-vdW-DF2": {"depth_Å": 0.16, "height_over_the_clean_face's_outermost_atoms_Å": -0.68, "nearest_neighbours_Å": {"Ru": [1.84, 1.97, 1.97, 2.15]}, "bader_charge_e": -0.58, "largest_move_of_a_film_atom_Å": 0.94, "strain_energy_of_the_film_without_its_guests_on_the_structures_mesh_eV": 1.81, "wavenumbers_cm-1": "255 478 804", "it_and_its_neighbours_Å": "C 0.00 0.00 -0.68; Ru 1.23 0.13 0.67; Ru -0.86 -1.52 -1.59; Ru -1.17 1.30 -1.59; Ru 1.27 0.14 -2.42"}}, "deep": {"formation_energy_eV": {"from": "CH4 less 2 H2, in the gas", "rev-vdW-DF2": 2.62, "RPBE": 2.92, "BEEF-vdW": 2.68, "r²SCAN+rVV10": 2.88, "range": "0.30 eV, 11% of their mean size", "signs": "agree"}, "energy_over_that_on_the_face_eV": {"rev-vdW-DF2": 1.6, "RPBE": 1.54, "BEEF-vdW": 1.49, "r²SCAN+rVV10": 1.75, "range": "0.26 eV, 16% of their mean size", "signs": "agree"}, "in_rev-vdW-DF2": {"depth_Å": 2.87, "height_over_the_clean_face's_outermost_atoms_Å": -3.56, "nearest_neighbours_Å": {"Ru": [2.0, 2.0, 2.0, 2.01, 2.03, 2.03]}, "bader_charge_e": -0.79, "largest_move_of_a_film_atom_Å": 0.14, "strain_energy_of_the_film_without_its_guests_on_the_structures_mesh_eV": 0.78, "wavenumbers_cm-1": "540 630 633", "it_and_its_neighbours_Å": "C 0.00 0.00 -3.56; Ru 0.55 -1.38 -4.89; Ru 0.25 1.47 -4.89; Ru -1.94 -0.21 -4.00; Ru 1.93 0.21 -3.06; Ru -0.57 1.40 -2.21; Ru -0.26 -1.50 -2.21"}}}, "barriers": {"rates": "By transition-state theory for one atom, at kT/h over the highest in free energy of the top and the two states, with no tunnelling or count of equivalent paths. Only that atom vibrates, harmonically and as in rev-vdW-DF2, with modes under 50 cm⁻¹ raised to that. At a top it has the two modes across its own motion.", "°C": [200, 300, 400], "from the face to the shallow state": {"route": "PET-MAD's route has 2 saddles, of which DFT tried the highest 2. DFT tried the tops of 2 routes.", "inward": {"barrier_eV": {"rev-vdW-DF2": 0.94, "RPBE": 0.86, "BEEF-vdW": 0.82, "r²SCAN+rVV10": 0.96, "range": "0.14 eV, 16% of their mean size"}, "rev-vdW-DF2_zero_point_change_to_the_top_eV": -0.01, "rev-vdW-DF2_prefactor_at_300_°C_per_s": "5.9e+12", "log10_rate_constant_per_s": {"rev-vdW-DF2": [2.8, 4.6, 5.8], "RPBE": [3.7, 5.3, 6.4], "BEEF-vdW": [4.1, 5.6, 6.7], "r²SCAN+rVV10": [2.6, 4.4, 5.6], "range": [1.5, 1.2, 1.1]}}, "outward": {"no_single_barrier_or_rate": "In rev-vdW-DF2 on the structures' mesh, the route passes a minimum 0.62 eV under this state, at a depth of -0.8 Å, from which it has to climb 0.45 eV. That minimum would hold the atom, and the top's height wouldn't give the time that this way takes.", "top_over_this_state_eV": {"rev-vdW-DF2": 0.1, "RPBE": 0.09, "BEEF-vdW": 0.11, "r²SCAN+rVV10": 0.08, "range": "0.03 eV, of values near zero"}}, "top_in_rev-vdW-DF2": {"depth_Å": -0.33, "height_over_the_clean_face's_outermost_atoms_Å": -0.37, "nearest_neighbours_Å": {"Ru": [1.84, 1.94, 1.94]}, "bader_charge_e": -0.58, "largest_move_of_a_film_atom_Å": 0.73, "strain_energy_of_the_film_without_its_guests_on_the_structures_mesh_eV": 1.34, "wavenumbers_cm-1": "478 692", "it_and_its_neighbours_Å": "C 0.00 0.00 -0.37; Ru 1.61 0.17 0.49; Ru -0.38 -1.47 -1.59; Ru -0.69 1.35 -1.59"}, "minima_on_its_two_sides_in_rev-vdW-DF2": {"outer": {"is": "on the face", "depth_Å": -0.78, "eV_against_the_top_on_the_structures_mesh": -0.72}, "inner": {"is": "shallow", "depth_Å": 0.16, "eV_against_the_top_on_the_structures_mesh": -0.1}}}, "from the shallow state to the deep state": {"route": "PET-MAD's route has 9 saddles, of which DFT tried the highest 4. DFT tried the tops of 3 routes.", "inward": {"no_single_barrier_or_rate": "In rev-vdW-DF2 on the structures' mesh, the route passes a minimum 0.62 eV under this state, at a depth of -0.8 Å, from which it has to climb 2.93 eV. That minimum would hold the atom, and the top's height wouldn't give the time that this way takes.", "top_over_this_state_eV": {"rev-vdW-DF2": 2.35, "RPBE": 2.29, "BEEF-vdW": 2.27, "r²SCAN+rVV10": 2.46, "range": "0.19 eV, 8% of their mean size"}}, "outward": {"barrier_eV": {"rev-vdW-DF2": 1.59, "RPBE": 1.51, "BEEF-vdW": 1.51, "r²SCAN+rVV10": 1.6, "range": "0.09 eV, 6% of their mean size"}, "rev-vdW-DF2_zero_point_change_to_the_top_eV": -0.01, "rev-vdW-DF2_prefactor_at_300_°C_per_s": "7.6e+12", "log10_rate_constant_per_s": {"rev-vdW-DF2": [-3.9, -1.0, 1.1], "RPBE": [-3.1, -0.3, 1.7], "BEEF-vdW": [-3.1, -0.3, 1.7], "r²SCAN+rVV10": [-4.0, -1.1, 1.0], "range": [0.9, 0.8, 0.7]}}, "top_in_rev-vdW-DF2": {"depth_Å": 3.66, "height_over_the_clean_face's_outermost_atoms_Å": -4.78, "nearest_neighbours_Å": {"Ru": [1.84, 1.87, 1.87]}, "bader_charge_e": -0.63, "largest_move_of_a_film_atom_Å": 0.51, "strain_energy_of_the_film_without_its_guests_on_the_structures_mesh_eV": 2.04, "wavenumbers_cm-1": "716 879", "it_and_its_neighbours_Å": "C 0.00 0.00 -4.78; Ru 1.26 0.14 -3.44; Ru -0.40 -1.58 -5.70; Ru -0.72 1.46 -5.70"}, "minima_on_its_two_sides_in_rev-vdW-DF2": {"outer": {"is": "deep", "depth_Å": 4.07, "eV_against_the_top_on_the_structures_mesh": -0.55}, "inner": {"is": "deep", "depth_Å": 3.28, "eV_against_the_top_on_the_structures_mesh": -1.54}}}}, "doubts": ["Some of these results are doubtful; see the notes after them."], "notes_on_the_results": {"doubts": ["The top before the shallow state may be too high, as another route couldn't be settled in DFT. The search hadn't ended after 73 DFT calculations."]}, "run_times": ["rev-vdW-DF2 single points on a crystal at several volumes in VASP (2 atoms): 370 s on 16 vCPUs (AMD EPYC).", "RPBE single points on a crystal at several volumes in VASP (2 atoms): 45 s on 16 vCPUs (AMD EPYC).", "BEEF-vdW single points on a crystal at several volumes in VASP (2 atoms): 384 s on 16 vCPUs (AMD EPYC).", "r²SCAN+rVV10 single points on a crystal at several volumes in VASP (2 atoms): 132 s on 16 vCPUs (AMD EPYC).", "a search with the learned potential PET-MAD, 6 runs (78 to 79 atoms): 24 to 3,301 s each on 16 vCPUs (AMD EPYC).", "rev-vdW-DF2 relaxation of a slab in VASP, with the learned potential PET-MAD choosing the steps, 18 runs (78 to 79 atoms): 995 to 3,844 s each on 16 vCPUs (AMD EPYC, Intel Xeon).", "rev-vdW-DF2 single point on a slab in VASP, with Bader's charges by critic2, 10 runs (78 to 79 atoms): 1,188 to 4,407 s each on 16 vCPUs (AMD EPYC, Intel Xeon).", "RPBE, BEEF-vdW and r²SCAN+rVV10 single points on a slab in VASP, 6 runs (78 to 79 atoms): 7,078 to 13,607 s each on 16 vCPUs (AMD EPYC, Intel Xeon).", "rev-vdW-DF2 test for spin in VASP (78 atoms): 2,540 s on 16 vCPUs (AMD EPYC).", "rev-vdW-DF2 test for spin, force constants of a guest, and single point without it in VASP, 6 runs (79 atoms): 4,258 to 10,468 s each on 16 vCPUs (AMD EPYC, Intel Xeon).", "rev-vdW-DF2 search for a saddle in VASP, with the learned potential PET-MAD choosing the steps, 9 runs (79 atoms): 2,629 to 7,813 s each on 16 vCPUs (AMD EPYC, Intel Xeon).", "rev-vdW-DF2 relaxations from a saddle's two sides in VASP, with the learned potential PET-MAD choosing the steps, 3 runs (79 atoms): 5,040 to 5,659 s each on 16 vCPUs (Intel Xeon).", "rev-vdW-DF2 band between two minima in VASP, with the learned potential PET-MAD choosing the steps, 2 runs (79 atoms): 25,726 to 29,219 s each on 32 vCPUs (AMD EPYC, Intel Xeon).", "rev-vdW-DF2 relaxation of a molecule, and its single points in four functionals, in VASP, 2 runs (2 to 5 atoms): 132 to 153 s each on 16 vCPUs (AMD EPYC)."]}